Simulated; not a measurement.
{"formula": "Ba6PdS5", "space_group": "C2/m", "property": "electric field gradients and quadrupole couplings", "method": {"name": "r²SCAN+rVV10", "program": "dft", "known_error": "In our tests on 74 crystals, 83 quadrupole couplings of various elements lay typically 10% from the measured ones, and within 25% four times in five, though small ones can be far off."}, "notes": ["The gradients are for atoms at rest. Vzz is the tensor's principal value of largest size. A coupling is the size of eQVzz/h, for the isotope's tabulated quadrupole moment Q (Stone, IAEA, INDC(NDS)-0833, 2021). A site's number counts its element's sites in the structure's order.", "The remaining notes are on the crystal's structure and ground state.", "The gap in r²SCAN+rVV10 is typically 20 to 30% too narrow, by our tests."], "structure": {"cell": {"a": 7.839, "b": 13.577, "c": 7.838, "beta": 109.48}, "sites": [["Ba", "4i", 0.2517, 0, 0.7485], ["Ba", "8j", 0.2488, 0.3323, 0.7495], ["Pd", "2a", 0, 0, 0], ["S", "2d", 0, 0.5, 0.5], ["S", "4g", 0, 0.3335, 0], ["S", "4h", 0, 0.167, 0.5]], "relaxed_in": "r²SCAN+rVV10", "starting_structure": "a calculated one from the Alexandria database"}, "values": {"sites": {"Ba1": {"Vzz_1e21_V_per_m2": 3.93, "asymmetry": 0.02, "isotope": "137Ba", "quadrupole_coupling_size_MHz": 22.4, "highest_NQR_line_MHz": 11.2}, "Ba2": {"Vzz_1e21_V_per_m2": 3.93, "asymmetry": 0.01, "isotope": "137Ba", "quadrupole_coupling_size_MHz": 22.4, "highest_NQR_line_MHz": 11.2}, "Pd": {"Vzz_1e21_V_per_m2": null}, "S1": {"Vzz_1e21_V_per_m2": 0.144, "asymmetry": 0.36, "Vzz_axis": "towards a neighbouring Ba", "isotope": "33S", "quadrupole_coupling_size_MHz": 0.242, "highest_NQR_line_MHz": 0.123}, "S2": {"Vzz_1e21_V_per_m2": 0.035, "asymmetry": 0.34, "Vzz_axis": "at 48° to its shortest bond (to Ba)", "isotope": "33S", "quadrupole_coupling_size_MHz": 0.059, "highest_NQR_line_MHz": 0.03}, "S3": {"Vzz_1e21_V_per_m2": -0.074, "asymmetry": 0.11, "Vzz_axis": "towards a neighbouring Ba", "isotope": "33S", "quadrupole_coupling_size_MHz": 0.124, "highest_NQR_line_MHz": 0.062}}}, "ground_state": {"method": "r²SCAN+rVV10", "program": "dft", "energy_above_hull_meV_per_atom": 41, "magnetic_order": "none"}, "notes_on_the_results": {"notes": ["In 10²¹ V/m², Vzz comes out as +0.05 (asymmetry 0.75) at Pd. That isn't given as a value, since it's what is left of large parts that cancel, on which our codes have disagreed.", "By Löwdin's projections, S1's p orbital along the axis of Vzz holds 1.60 electrons, and the two across it 1.62 each on average; S2's p orbital along the axis of Vzz holds 1.61 electrons, and the two across it 1.61 each on average; S3's p orbital along the axis of Vzz holds 1.62 electrons, and the two across it 1.61 each on average. These counts move charge from anions to cations, so they compare only between sites with like neighbours, and to about 0.03 electron. In our tests an imbalance of under 0.2 electron followed the gradient poorly."]}, "run_times": {"this_property": ["r²SCAN+rVV10 single point with electric field gradients (12 atoms, 5×5×5 k-mesh): 10 s on 16 vCPUs (AMD EPYC).", "r²SCAN+rVV10 single point (12 atoms, 5×5×5 k-mesh): 13 s on 16 vCPUs (AMD EPYC).", "Together these used 6.1 vCPU-minutes."]}}